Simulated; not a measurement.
{"formula": "BaNi2(PO4)2", "space_group": "R-3", "property": "relaxed structure and formation energy", "method": {"name": "r²SCAN+U (U = 2.4 eV on Ni)", "program": "dft", "known_error": "On oxides and halides with a U in our tests, it missed measured formation enthalpies by 0.03 eV per atom and volumes by 1% on average. Its competing phases and elements may have used any of our builds. Put on one zero, their energies agreed within 0.13 meV per atom in nine of ten, but about one magnetic run in fifty ended in another state."}, "notes": ["A learned potential took the relaxation's first steps, and DFT finished it. No distortion of lower symmetry was looked for, except any that an order of spins or orbitals brings, so the crystal may be unstable against one.", "The hull is built from a list of measured and predicted phases of these elements, in the same method. Most of those were relaxed by a learned potential and then loosely by DFT, which in a few left the potential's cell as it was.", "The energies of the metals with a U, and of O₂, F₂ and Cl₂, each have a shift that is fitted to measured formation enthalpies.", "A label such as O1 counts that element's sites, in the structure's order.", "The formation energy is relative to bcc Ba, Ni's fitted energy, black P (measured enthalpies usually start from red P or else from white P, which lies higher) and O₂'s fitted energy.", "Our list of phases has no other structure of this formula, so none was compared.", "In our tests on oxides of divalent Mn or Ni, the gap in r²SCAN with a U was mostly too narrow, by up to 1.8 eV.", "r²SCAN+U can choose the wrong magnetic order, or give one to a crystal that really has none."], "structure": {"cell": {"a": 4.809, "c": 23.379}, "sites": [["Ba", "3a", 0, 0, 0], ["Ni", "6c", 0, 0, 0.1688], ["P", "6c", 0, 0, 0.4268], ["O", "6c", 0, 0, 0.362], ["O", "18f", 0.0088, 0.3111, 0.5517]], "relaxed_in": "r²SCAN+U (U = 2.4 eV on Ni)", "before_relaxation": {"source": "a measured one from the Crystallography Open Database", "space_group": "R-3", "cell": {"a": 4.8, "c": 23.273}, "sites": [["Ba", "3a", 0, 0, 0], ["Ni", "6c", 0, 0, 0.1689], ["P", "6c", 0, 0, 0.4266], ["O", "6c", 0, 0, 0.362], ["O", "18f", 0.0091, 0.3114, 0.5518]]}}, "values": {"formation_energy_eV_per_atom": -2.451, "energy_above_hull_meV_per_atom": 0, "band_gap_eV": 4.33, "gap_is_direct": true, "least_direct_gap_eV": 4.33, "density_g_per_cm3": 4.73, "volume_Å3_per_atom": 12.0, "magnetic_order": "antiferromagnetic", "kind_of_order_is_decided_in_this_method": true, "net_moment_μB_per_formula_unit": 0.0, "dimensions_of_bonding": 3, "is_polar": false, "nearest_neighbours_Å": {"P–O": 1.51, "Ni–O": 2.06, "Ba–O": 2.86}, "neighbours": {"Ba": "12 O (6 at 2.86 and 6 at 3.15 Å)", "Ni": "6 O (3 at 2.06 and 3 at 2.07 Å) and 3 Ni at 2.78 Å [NiO₆ octahedron, angles 87 to 95°]", "P": "4 O (1 at 1.51 and 3 at 1.56 Å)", "O1": "1 P at 1.51 Å and 3 Ba at 2.86 Å", "O2": "1 P at 1.56 Å, 2 Ni at 2.06 and 2.07 Å and 1 Ba at 3.15 Å"}, "shortest_distances_of_other_pairs_Å": {"Ba–Ni": 3.95}, "lowest_mixture_of_other_formulas": [{"formula": "Ni3(PO4)2", "space_group": "P2_1/c", "share_of_atoms": 0.5, "formation_energy_eV_per_atom": -1.996, "structure_is_from": "the Materials Project"}, {"formula": "Ba2Ni(PO4)2", "space_group": "P2_1/c", "share_of_atoms": 0.5, "formation_energy_eV_per_atom": -2.828, "structure_is_from": "the Materials Project"}], "energy_above_that_mixture_meV_per_atom": -39}, "measured": ["Measured at an unlisted temperature: a = 4.800 Å and c = 23.273 Å (Faza et al., Zeitschrift für anorganische und allgemeine Chemie 627, 687, 2001; COD 1536852). The relaxed volume is 0.8% larger. In the measured cell, the relaxed fractional coordinates put every atom within 0.01 Å of its measured place.", "The measured magnetic order is antiferromagnetic, at low temperature (quoted by Klyushina et al., arXiv:1801.00962, 2018).", "The measured Néel temperature is 24 K (quoted by Mine et al., arXiv:0805.4305, 2008).", "A real order can be non-collinear, or repeat over a longer distance than any of the few arrangements that are calculated.", "Measured: volume 11.91 Å³/atom (diffraction).", "Measured: volume 11.98 Å³/atom (173 K, diffraction)."], "notes_on_the_results": {"notes": ["Through its 12 O, Ba shares faces with 2 Ni, edges with 6 Ba and 6 P, and corners with 6 Ni. Through its 6 O, Ni shares a face with 1 Ba, edges with 3 Ni, and corners with 3 Ba and 6 P. Through its 4 O, P shares edges with 3 Ba, and corners with 6 Ni.", "The relaxed crystal is itself among the listed phases, one from the Materials Project, and the Materials Project or the COD lists a sample in its space group.", "Occupations of the d shells' natural orbitals, out of 1 for each spin, with U = 2.4 eV on Ni: Ni, majority 1.00 × 5 and minority 1.00 × 3, 0.13 × 2.", "The band gap is direct, at a point near k = (0.65, −0.33, 0.28). Here k is in the reciprocal axes of the conventional cell."]}, "run_times": {"relaxation_and_ground_state": ["r²SCAN+U single point, 6 runs (13 atoms): from 5 s (64 k-points, light settings) to 11 s (128 k-points, spin-polarised, light settings) on 4 vCPUs, summing to 49 s.", "r²SCAN+U single point, 8 runs (spin-polarised): from 7 s (26 atoms, 49 k-points, light settings) to 22 s (13 atoms, 256 k-points) on 16 vCPUs, summing to 93 s.", "r²SCAN+U relaxation (13 atoms, 64 k-points, spin-polarised, 5 steps): 7 s on 16 vCPUs (AMD EPYC).", "r²SCAN+U single point with band energies, 3 runs (13 atoms, 256 k-points, spin-polarised): from 12 s (bands at 21 k-points) to 27 s (bands at 69 k-points) on 16 vCPUs, summing to 53 s.", "Together these used 44 vCPU-minutes."]}}